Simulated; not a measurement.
{"formula": "BaGeV2O8", "space_group": "C2/m", "property": "Bader charges", "method": {"name": "r²SCAN, with Bader's analysis of the density", "program": "our DFT code", "known_error": "In our tests on over 100 crystals, our DFT code's and VASP's mean charges of an element differed by 0.01 e in the median, and by about 0.3 e at most, in perchlorates, where our DFT code's match a calculation with all the electrons."}, "notes": ["Sites are numbered by element in the order of the structure's list, and are given only where an element's atoms differ by 0.05 e or more.", "A Bader charge is not an oxidation state: in a salt it's usually smaller, and in an alloy it also counts how the atoms share the space.", "Our own script averages the atoms' charges, and gives any maximum of the density on a bond between two like atoms of a non-metal or metalloid to those atoms.", "The remaining notes are on the crystal's structure and ground state.", "In our tests on thirteen oxides of pentavalent V, the gap in r²SCAN was from 13% narrower than the measured one to 30% wider, and more often wider."], "structure": {"cell": {"a": 8.5, "b": 5.482, "c": 7.571, "beta": 94.2}, "sites": [["Ba", "2a", 0, 0, 0], ["Ge", "2c", 0, 0, 0.5], ["V", "4i", 0.3715, 0, 0.7001], ["O", "4i", 0.2184, 0, 0.5456], ["O", "4i", 0.3163, 0, 0.9055], ["O", "8j", 0.0156, 0.2366, 0.3216]], "relaxed_in": "r²SCAN", "starting_structure": "a calculated one, made by putting other elements into a structure from the Materials Project or the Crystallography Open Database and relaxing it with the learned potential PET-OMat"}, "values": {"mean_charges_e": {"Ba": 1.7, "Ge": 2.63, "V": 2.28, "O": -1.11}, "charges_of_unlike_sites_e": {"O1": -1.07, "O2": -1.03, "O3": -1.17}, "mean_basin_volumes_Å3": {"Ba": 25.3, "Ge": 5.9, "V": 7.6, "O": 15.9}}, "ground_state": {"method": "r²SCAN", "program": "our DFT code", "energy_above_hull_meV_per_atom": 0, "magnetic_order": "none"}, "run_times": {"this_property": ["Our DFT code, r²SCAN single point with Bader charges (12 atoms, 240 k-points): 29 s on 4 vCPUs (AMD EPYC)."]}}